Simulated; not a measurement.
{"property": "core-level binding energies and their shifts (XPS)", "surface": "bare Ru(0001)", "species": "HfCl4 (hafnium tetrachloride), adsorbed whole. Its Hf is bonded to 2 Ru of the surface; 3 of its Cl are each bonded to 1 Ru of the surface.", "structure_from": "r²SCAN+rVV10 in our DFT code relaxed it, after a search with a learned potential. It's the lowest structure found in which the adsorbate stays whole, and its reactions, which may lead lower, weren't searched for. In that functional it lies at -2.91 eV from the clean slab and the free adsorbate.", "series": ["Core levels after adsorption of compounds of Hf on bare Ru(0001), changing the ligands", "Core levels after adsorption of the compounds MCl4 on bare Ru(0001), changing the central atom M", "Core levels after adsorption of HfCl4 on the close-packed faces of bare metals, changing the metal", "Core levels after adsorption of HfCl4 on the metals, nitrides and oxides that meet in selective deposition, changing the surface", "Core levels after adsorption of HfCl4 on Ru(0001), changing how the surface is ended"], "slab": "The slab was cut from the bulk crystal, with 4 atomic layers. The lowest 2 are held at the bulk's places. Here its cell has 64 Ru, Hf and 4 Cl in all, on 1.01 nm², which makes 0.99 of the added species per nm².", "definition": "A binding energy is the energy that takes one electron out of that atom's core shell, with the other electrons relaxed and the nuclei held, as in the main line of an X-ray photoelectron spectrum (XPS). It counts from the Fermi level. For a shift from a gas, the clean face's work function is added. A shift is this line less the other, so that a positive one is a higher binding energy. Its initial-state part is the change in the depth of the shell's Kohn–Sham level without a hole, and its final-state part is the rest, which is negative where the hole is better screened. Satellites, multiplets and vibrations are left out.", "method": "Plane-wave PAW DFT in VASP 6.6.1, in r²SCAN, RPBE and PBEsol, all on that one structure, with a cutoff of 450 eV, real-space projectors, Gaussian smearing of 0.15 eV, a shifted 3×3 mesh, and the Coulomb kernel cut off across the vacuum. The PAW files are Ru, Hf_sv_GW and Cl_GW. Each energy is the difference of two self-consistent total energies, with and without the hole (ΔSCF). The hole is spherical and has no spin, and the rest of the core is frozen. The runs have no spin. The electron goes to the Fermi level. Our own classical correction, for a charge and its mirror image with the calculated dipole, takes out the repulsion of the hole's periodic images. Charges are Bader's, from critic2, and count the hole's own. They're only a rough guide to a shift, since a hole makes its atom's basin swell, and the border between two atoms of one element moves easily. So a species' gain of Bader electrons overstates what the hole draws from the slab, most of all where its atom is bonded to the surface. A bond here is a distance within about 0.4 Å of the sum of two covalent radii.", "scale": "The calculation gives only differences, so each functional is made to match one measured line of each element, which no shift depends on: Hf 4f7/2 at 14.2 eV from the Fermi level in hafnium (as given by the X-Ray Data Booklet); Cl 2p3/2 at 207.39 eV in HCl gas (as given by Beach, 1985); Ru 3d5/2 at 280 eV from the Fermi level in ruthenium (as given by the X-Ray Data Booklet).", "known_errors": "Our lab check was on faces of metals, clean and with atoms or small molecules. r²SCAN missed 19 measured shifts of the substrate's own top atoms by 0.07 eV on average, or 20% of their mean size (RPBE by 0.06 eV and PBEsol by 0.06 eV), and by 0.1 at most, and had the right sign in 15 of the 15 of 0.2 eV or more. It missed 34 binding energies by 0.20 eV on average, or 0.05% (RPBE by 0.26 eV and PBEsol by 0.27 eV), and by 0.7 at most. In a change of those from one species or surface to another it missed by 0.29 eV, or 23% of the changes' mean size. That met our own marks. It had no case like this one, with such a species on this sort of substrate, so these values' errors may be larger. A transition metal's own line in a compound is less sure: r²SCAN missed 6 measured shifts of Ti, Cr, Fe and Co between gases by 0.45 eV on average, or 18% (HSE06 by 0.30 eV). The scale of Hf is set in a metallic crystal, and carries over to other materials less well. On such scales r²SCAN's binding energies of gases were off from measurements by -0.1 to +0.1 eV for Sn, -1.2 to -0.3 eV for Ti, -1.1 to -0.3 eV for Cr, +0.3 to +0.4 eV for Fe and +0.2 to +0.9 eV for Co (at most 0.3%), and no other element was tested. A distance between such a line and another element's has that error too, and shifts between like compounds should be surer. On the molecules by which we chose the PAW files, r²SCAN's shifts differed on average from those of all-electron PySCF, whose whole core relaxes, by 0.04 eV for Hf (2%; 3 molecules; 0.25 eV in the final-state part alone), 0.09 eV for Cl (3%; 7 molecules; 0.03 eV in the final-state part alone) and 0.34 eV for Ru (5%; 3 molecules; 0.07 eV in the final-state part alone). In tests on Al, Cu or Ru, a line moved by 0.02 eV on average and 0.07 at most with the holes twice as far apart, at the same coverage (6 holes, in PBEsol); by 0.01 eV on average and 0.02 at most with a finer k-mesh (6 holes, in PBEsol); by 0.04 eV on average and 0.14 at most with a cutoff of 600 eV and exact projectors (6 holes, in r²SCAN). At the top of a tall species the holes' distance moved one by 0.11 eV. No thicker slab of a metal was tested. No shift of a surface species from a free molecule was checked against measurements, and such a one also has the error of the face's vacuum level. The lines are for this coverage, and include the field of the species in the other cells. In three PBEsol tests outside metals, a quarter of the coverage moved a line by 0.14 to 0.37 eV, or 14 to 27% of the species' change to the vacuum level. A line also depends on its structure: bonds 0.02 Å shorter moved one molecule's Hf 4f by 0.22 eV.", "substrate": {"about": "Its own lines are of a hole in a supercell of 96 atoms of the bulk crystal, at the slab's calculated lattice. The scales' crystals have lattices of their own, so even a pure metal's line can differ a little from the one that sets its scale.", "binding_energy_eV": {"Ru 3d5/2": {"r²SCAN": 279.99, "RPBE": 280.0, "PBEsol": 279.99}}, "clean_face's_work_function_eV": {"r²SCAN": 5.05, "RPBE": 4.87, "PBEsol": 5.17}, "work_function_with_the_species_in_r²SCAN_eV": 5.27}, "lines": [{"line": "Hf 4f7/2", "atom": "Hf1", "which_is": "Hf in HfCl4, bonded to 4 Cl, and to 2 Ru of the surface", "atoms_like_it_with_itself": 1, "bond_lengths_ang": {"Cl": [2.34, 2.51, 2.51, 2.52], "surface Ru": [2.54, 3.05]}, "height_over_the_clean_face's_outermost_heavy_atom_ang": 2.4, "binding_energy_eV": {"r²SCAN": 15.57, "RPBE": 15.44, "PBEsol": 15.34}, "shifts": [{"from": "free HfCl4's Hf bonded to 4 Cl", "eV": {"r²SCAN": -3.65, "RPBE": -3.61, "PBEsol": -3.37}, "initial-state_part_in_r²SCAN_eV": -0.73, "final-state_part_in_r²SCAN_eV": -2.92}], "in_r²SCAN": {"bader_charge_without_and_with_the_hole_e": [2.04, 1.77], "species'_gain_of_bader_electrons_with_the_hole": 1.08, "correction_for_the_hole's_images_already_included_eV": 0.0}}, {"line": "Cl 2p3/2", "atom": "Cl2", "which_is": "Cl in HfCl4, bonded to Hf, and to Ru of the surface", "atoms_like_it_with_itself": 3, "bond_lengths_ang": {"Hf": [2.51], "surface Ru": [2.46]}, "height_over_the_clean_face's_outermost_heavy_atom_ang": 2.5, "binding_energy_eV": {"r²SCAN": 198.57, "RPBE": 198.6, "PBEsol": 198.61}, "shifts": [{"from": "free HfCl4's Cl bonded to Hf", "eV": {"r²SCAN": -2.51, "RPBE": -2.56, "PBEsol": -2.35}, "initial-state_part_in_r²SCAN_eV": 0.15, "final-state_part_in_r²SCAN_eV": -2.66}], "in_r²SCAN": {"bader_charge_without_and_with_the_hole_e": [-0.59, -0.03], "species'_gain_of_bader_electrons_with_the_hole": 0.58, "range_of_the_like_atoms'_initial-state_shifts_from_this_one_eV": [0.0, 0.21], "correction_for_the_hole's_images_already_included_eV": -0.02}}, {"line": "Cl 2p3/2", "atom": "Cl3", "which_is": "Cl in HfCl4, bonded to Hf", "atoms_like_it_with_itself": 1, "bond_lengths_ang": {"Hf": [2.34]}, "height_over_the_clean_face's_outermost_heavy_atom_ang": 3.9, "binding_energy_eV": {"r²SCAN": 198.26, "RPBE": 198.31, "PBEsol": 198.27}, "shifts": [{"from": "free HfCl4's Cl bonded to Hf", "eV": {"r²SCAN": -2.82, "RPBE": -2.85, "PBEsol": -2.69}, "initial-state_part_in_r²SCAN_eV": -0.8, "final-state_part_in_r²SCAN_eV": -2.02}], "in_r²SCAN": {"bader_charge_without_and_with_the_hole_e": [-0.62, 0.04], "species'_gain_of_bader_electrons_with_the_hole": 0.65, "correction_for_the_hole's_images_already_included_eV": -0.11}}, {"line": "Ru 3d5/2", "atom": "Ru4", "which_is": "surface Ru bonded to 9 Ru, and to Cl and Hf of the species", "atoms_like_it_with_itself": 1, "bond_lengths_ang": {"Ru": "2.58 to 2.82", "species Cl": [2.45], "species Hf": [3.05]}, "height_over_the_clean_face's_outermost_heavy_atom_ang": 0.0, "binding_energy_eV": {"r²SCAN": 279.75, "RPBE": 279.76, "PBEsol": 279.78}, "shifts": [{"from": "the substrate's own line", "eV": {"r²SCAN": -0.25, "RPBE": -0.23, "PBEsol": -0.21}, "initial-state_part_in_r²SCAN_eV": -0.22, "final-state_part_in_r²SCAN_eV": -0.03}], "in_r²SCAN": {"bader_charge_without_and_with_the_hole_e": [0.02, -0.26], "correction_for_the_hole's_images_already_included_eV": 0.0}}, {"line": "Ru 3d5/2", "atom": "Ru5", "which_is": "surface Ru bonded to 9 Ru, and to Cl of the species", "atoms_like_it_with_itself": 2, "bond_lengths_ang": {"Ru": "2.61 to 2.74", "species Cl": [2.46]}, "height_over_the_clean_face's_outermost_heavy_atom_ang": 0.0, "binding_energy_eV": {"r²SCAN": 279.77, "RPBE": 279.79, "PBEsol": 279.81}, "shifts": [{"from": "the substrate's own line", "eV": {"r²SCAN": -0.22, "RPBE": -0.21, "PBEsol": -0.18}, "initial-state_part_in_r²SCAN_eV": -0.17, "final-state_part_in_r²SCAN_eV": -0.05}], "in_r²SCAN": {"bader_charge_without_and_with_the_hole_e": [0.07, -0.21], "correction_for_the_hole's_images_already_included_eV": 0.0}}, {"line": "Ru 3d5/2", "atom": "Ru6", "which_is": "surface Ru bonded to 9 Ru, and to Hf of the species", "atoms_like_it_with_itself": 1, "bond_lengths_ang": {"Ru": "2.57 to 2.82", "species Hf": [2.54]}, "height_over_the_clean_face's_outermost_heavy_atom_ang": 0.0, "binding_energy_eV": {"r²SCAN": 279.53, "RPBE": 279.53, "PBEsol": 279.53}, "shifts": [{"from": "the substrate's own line", "eV": {"r²SCAN": -0.46, "RPBE": -0.46, "PBEsol": -0.46}, "initial-state_part_in_r²SCAN_eV": -0.53, "final-state_part_in_r²SCAN_eV": 0.07}], "in_r²SCAN": {"bader_charge_without_and_with_the_hole_e": [-0.4, -0.65], "correction_for_the_hole's_images_already_included_eV": 0.0}}], "agreement_of_the_functionals": {"shifts_whose_sign_they_agree_on": 6, "shifts_whose_sign_they_disagree_on": 0, "their_mean_span": "0.12 eV, or 7% of the shifts' mean size"}, "clean_face's_top_atoms'_binding_energies_in_r²SCAN_eV": ["Ru bonded to 9 Ru, 0.0 Å deep: 279.65", "Ru bonded to 12 Ru, 2.0 Å deep: 280.16"], "structure": {"about": "In Å, with z along the outward normal. The atoms with lines are numbered, and the rest of the species and the slab's nearest atoms follow.", "cell_ang": [[10.788, 0.0, 0.0], [-5.394, 9.343, 0.0], [0.0, 0.0, 21.0]], "atoms": ["Hf1 0.00 0.00 0.00", "Cl2 2.02 1.49 0.14", "Cl3 0.89 -1.55 1.51", "Ru4 -0.98 1.69 -2.33", "Ru5 1.76 1.63 -2.31", "Ru6 0.42 -0.75 -2.39", "Cl -2.31 -0.97 0.15", "Cl -1.24 2.19 0.05", "Ru -2.32 -0.72 -2.30", "Ru 0.39 -2.27 -4.46", "Ru 1.74 0.08 -4.43", "Ru -2.31 2.41 -4.42", "Ru -0.96 0.08 -4.41", "Ru 0.40 2.41 -4.40", "Ru 3.09 2.42 -4.41", "Ru 1.73 -3.02 -2.36", "Ru -2.34 3.99 -2.37", "Ru 3.08 -0.73 -2.36", "Ru -0.95 -3.05 -2.37", "Ru 0.40 4.00 -2.37", "Ru 4.45 1.64 -2.37", "Ru -3.69 1.65 -2.37", "Ru 3.10 3.99 -2.37", "Ru 1.73 6.29 -2.37"]}, "run_times": ["the ground state of a slab in VASP, in PBEsol and then RPBE and then r²SCAN (69 atoms): 2,588 s on 16 vCPUs (AMD EPYC).", "a core hole of a slab in VASP, in PBEsol and then RPBE and then r²SCAN, 6 runs (69 atoms): 1,436 to 2,671 s each on 16 vCPUs (AMD EPYC)."]}